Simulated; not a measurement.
{"formula": "ZrNi2Ir", "space_group": "P4/mmm", "property": "electric field gradients and quadrupole couplings", "method": {"name": "r²SCAN", "program": "our DFT code", "known_error": "These runs use our DFT code's usual PAW data, as the ground state did."}, "notes": ["The gradients are for atoms at rest. Vzz is the tensor's principal value of largest size. A coupling is the size of eQVzz/h, for the isotope's tabulated quadrupole moment Q (Stone, IAEA, INDC(NDS)-0833, 2021).", "Spin–orbit coupling is left out, which can move the gradients at and beside Ir. In our tests it moved some heavy elements' by next to nothing, and Bi's in Bi₂Se₃ by over half.", "The gradients are those of the magnetic state, whose order, uneven filling of the orbitals or slight distortion can give a site a gradient or an asymmetry that the structure's symmetry forbids. Where it makes a site's atoms differ, the largest is given. An NQR line leaves out the hyperfine field of that order, which would split it."], "caution": "Some of these results are doubtful; see the notes after them.", "structure": {"cell": {"a": 3.808, "c": 3.814}, "sites": [["Zr", "1a", 0, 0, 0], ["Ni", "2e", 0, 0.5, 0.5], ["Ir", "1c", 0.5, 0.5, 0]], "relaxed_in": "r²SCAN", "starting_structure": "a calculated one from the Alexandria database"}, "values": {"sites": {"Zr": {"Vzz_1e21_V_per_m2": 3.25, "asymmetry": 0.0, "isotope": "91Zr", "quadrupole_coupling_size_MHz": 13.8, "highest_NQR_line_MHz": 4.15}, "Ni": {"Vzz_1e21_V_per_m2": 1.39, "asymmetry": 0.08, "isotope": "61Ni", "quadrupole_coupling_size_MHz": 5.44, "highest_NQR_line_MHz": 2.72}, "Ir": {"Vzz_1e21_V_per_m2": -13.7, "asymmetry": 0.0, "Vzz_axis": "along c", "isotope": "191Ir", "quadrupole_coupling_size_MHz": 271, "highest_NQR_line_MHz": 135}}}, "ground_state": {"method": "r²SCAN", "program": "our DFT code", "energy_above_hull_meV_per_atom": 4, "magnetic_order": "ferromagnetic"}, "notes_on_the_results": {"notes": ["By Löwdin's projections in our DFT code, Ir's d orbitals hold 8.10 electrons, and dxy + dx²−y² − (dxz + dyz)/2 − dz² is +0.02, with z along the axis of Vzz. These counts move charge from anions to cations, so they compare only between sites with like neighbours, and to about 0.03 electron. A positive imbalance makes Vzz more positive, but uneven p orbitals, which aren't counted, often outweigh it.", "The gradient at Ir is less sure than the known error says.", "The gradient at Ni is less sure than the known error says. In our repeats of gradients over 0.3 × 10²¹ V/m² that passed our other checks, our DFT code's and VASP's sizes differed by over a quarter at 17 of 48 sites of Ni, against 4% of the sites of most other elements.", "At Zr and Ni, a coarser mesh of k-points may change the gradient by up to a quarter, or by 0.04 × 10²¹ V/m² where it is small.", "The remaining notes are on the crystal's structure and ground state.", "DFT often gives a metal weak moments that the real one lacks, so this one's may not be real."]}, "run_times": {"this_property": ["Our DFT code, r²SCAN single point with electric field gradients (4 atoms, 17,640 k-points, spin-polarised): 2.6 min on 16 vCPUs (Intel Xeon).", "Our DFT code, r²SCAN single point with electric field gradients on a coarser k-mesh as a check (4 atoms, 6,750 k-points, spin-polarised): 2.6 min on 4 vCPUs (Intel Xeon).", "Our DFT code, r²SCAN single point (4 atoms, 3,718 k-points, spin-polarised): 95 s on 4 vCPUs (AMD EPYC).", "Together these used 59 vCPU-minutes."]}}